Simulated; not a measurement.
{"formula": "CaCu2Ga2", "space_group": "I4/mmm", "property": "relaxed structure and formation energy", "method": {"name": "r²SCAN", "program": "dft", "known_error": "On alloys and other crystals with few anions or none in our tests, it missed measured formation enthalpies by 0.05 eV per atom and volumes by 1.5% on average. Its competing phases and elements may have used any of our builds. Put on one zero, their energies agreed within 0.13 meV per atom in nine of ten, but about one magnetic run in fifty ended in another state."}, "notes": ["A learned potential took the relaxation's first steps, and DFT finished it. No distortion of lower symmetry was looked for, except any that an order of spins or orbitals brings, so the crystal may be unstable against one.", "The hull is built from a list of measured and predicted phases of these elements, in the same method. Most of those were relaxed by a learned potential and then loosely by DFT, which in a few left the potential's cell as it was.", "In our tests the cohesive energies of 22 transition metals missed by 0.4 eV per atom on average, and a compound carries its elements' errors in proportion.", "The states at the Fermi level are averaged over about 0.1 eV.", "The formation energy is relative to fcc Ca, fcc Cu and α-Ga."], "values": {"formation_energy_eV_per_atom": -0.333, "energy_above_hull_meV_per_atom": 28, "cohesive_energy_eV_per_atom": 3.44, "band_gap_eV": 0.0, "states_at_fermi_level_per_eV_per_atom": 0.45, "unenhanced_sommerfeld_coefficient_mJ_per_K2_per_mol_of_atoms": 1.06, "density_g_per_cm3": 5.78, "volume_Å3_per_atom": 17.61, "magnetic_order": "none", "dimensions_of_bonding": 3, "is_polar": false, "nearest_neighbours_Å": {"Cu–Ga": 2.42, "Ca–Cu": 3.25}, "neighbours": {"Ca": "8 Cu at 3.25 Å and 8 Ga at 3.25 Å", "Cu": "4 Ga at 2.42 Å, 4 Cu at 2.99 Å and 4 Ca at 3.25 Å [distorted cuboctahedron]", "Ga": "4 Cu at 2.42 Å, 1 Ga at 2.55 Å and 4 Ca at 3.25 Å"}, "lowest_mixture_of_other_formulas": [{"formula": "CaGa2", "space_group": "P6_3/mmc", "share_of_atoms": 0.6, "formation_energy_eV_per_atom": -0.601, "structure_is_from": "the Materials Project"}, {"formula": "Cu", "share_of_atoms": 0.4}], "energy_above_that_mixture_meV_per_atom": 28}, "structure": {"cell": {"a": 4.227, "c": 9.855}, "sites": [["Ca", "2a", 0, 0, 0], ["Cu", "4d", 0, 0.5, 0.25], ["Ga", "4e", 0, 0, 0.3704]], "relaxed_in": "r²SCAN", "before_relaxation": {"source": "a calculated one from the Alexandria database", "space_group": "I4/mmm", "cell": {"a": 4.284, "c": 9.947}, "sites": [["Ca", "2a", 0, 0, 0], ["Cu", "4d", 0, 0.5, 0.25], ["Ga", "4e", 0, 0, 0.3707]]}}, "notes_on_the_results": {"notes": ["Another structure of this formula, one from Alexandria in space group P4/nmm, lies 3 meV per atom below the crystal, which counts as a tie, and has nearly the same volume.", "No lower state came from starting with parallel spins."]}, "run_times": {"relaxation_and_ground_state": ["The learned potential PET-MAD, first guess at the structure, which DFT may not use (5 atoms): 11 s on 4 vCPUs (Intel Xeon).", "r²SCAN single point, 5 runs (5 atoms): from 6 s (400 k-points, light settings) to 9 s (972 k-points) on 4 vCPUs (AMD EPYC), summing to 40 s.", "r²SCAN relaxation (5 atoms, 512 k-points, 5 steps): 12 s on 4 vCPUs (AMD EPYC).", "r²SCAN single point with band energies (5 atoms, 512 k-points, bands at 210 k-points): 13 s on 4 vCPUs (AMD EPYC).", "Together these used 5.1 vCPU-minutes."]}}